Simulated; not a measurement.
{"formula": "Y2TeSe2", "space_group": "Immm", "property": "effective masses", "method": {"name": "r²SCAN+rVV10 without spin–orbit coupling or phonons, as the bare bands' conductivity masses, averaged over each edge's carriers at 300 K", "program": "The DFT code and BoltzTraP2 26.3.1", "known_error": "In our tests against HSE06 with spin–orbit coupling, r²SCAN's mean masses were 8% off for the electrons of 12 semiconductors and 13% off for the holes of nine, which were mostly too light."}, "notes": ["A carrier's mass is the harmonic mean over directions.", "The distance to the next band is the least at one k-point, among the states within 0.1 eV of the edge.", "Spin–orbit coupling on its heavy atoms can change the masses markedly.", "Coordinates of k are in the reciprocal axes of the conventional cell.", "The remaining notes are on the crystal's structure and ground state.", "The gap in r²SCAN+rVV10 is typically 20 to 30% too narrow, by our tests.", "With spin–orbit coupling a gap in r²SCAN+rVV10 is usually too narrow, so it needn't be nearer the real one than the gap without."], "caution": "Some of these results are doubtful; see the notes after them.", "values": {"electron_mass_mₑ": 0.42, "electron_masses_by_direction_mₑ": {"along a": 0.21, "along c": 0.59, "along b": 1.3}, "electron_density_of_states_mass_mₑ": 0.53, "effective_density_of_conduction_states_at_300_K_per_cm3": 9.7e+18, "conduction_bottom_at": "zone-boundary point k = (0, 0, 1)", "distance_to_the_next_conduction_band_eV": 0.77, "hole_mass_mₑ": 0.59, "hole_masses_by_direction_mₑ": {"along c": 0.34, "along a": 0.62, "along b": 1.8}, "hole_density_of_states_mass_mₑ": 1.4, "effective_density_of_valence_states_at_300_K_per_cm3": 4.2e+19, "valence_top_at": "zone-boundary point k = (0, 0.5, 0.5)", "distance_to_the_next_valence_band_eV": 0.1}, "structure": {"cell": {"a": 4.225, "b": 5.631, "c": 13.301}, "sites": [["Y", "4i", 0, 0, 0.1658], ["Te", "2b", 0, 0.5, 0.5], ["Se", "4j", 0.5, 0, 0.3096]], "relaxed_in": "r²SCAN+rVV10", "starting_structure": "a calculated one, made by putting other elements into a structure from the Materials Project or the Crystallography Open Database and relaxing it with the learned potential PET-OMat"}, "ground_state": {"method": "r²SCAN+rVV10", "program": "dft", "energy_above_hull_meV_per_atom": 14, "magnetic_order": "none"}, "notes_on_the_results": {"notes": ["HSE06 puts the valence top at Γ, so the holes' masses may differ from these.", "With spin–orbit coupling the valence top is at Γ, so the holes' masses may differ from these."]}, "run_times": {"this_property": ["r²SCAN+rVV10 single point with band energies (5 atoms, 64 k-points, bands at 65 k-points): 11 s on 4 vCPUs (AMD EPYC).", "r²SCAN+rVV10 single point with band energies, 5 runs (5 atoms, 64 k-points): from 8 s (bands at 290 k-points) to 10 s (bands at 320 k-points) on 16 vCPUs (AMD EPYC), summing to 47 s.", "BoltzTraP2, band interpolation and Boltzmann transport (5 atoms, 4 bands, 818 irreducible k-points): 33 s on 4 vCPUs (AMD EPYC).", "Together these used 15 vCPU-minutes."]}}